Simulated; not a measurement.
{"formula": "GdMnB4", "space_group": "Pbam", "property": "optical response and colour of a metal", "method": {"name": "r²SCAN", "program": "dft", "known_error": "In our tests on 21 metals, its reflectance near 633 nm missed the measured one by 4 percentage points in the median, but by 19 to 28 in copper, TiN and AuAl₂, and in an earlier test by 38 in VN."}, "notes": ["The spectrum is that of independent particles, without local fields or spin–orbit coupling. The free electrons' damping isn't calculated, but taken as 0.1 eV. The transitions between bands are smeared by 0.1 eV, and their lifetimes, which would smooth peaks and dips, are left out.", "A reflectance is a flat surface's at normal incidence, and the colour is that of its mirror reflection in daylight. They and ε are means over polarisations. The film is free-standing and has that mean ε, and the sunlight is AM1.5G. The sphere is far smaller than the wavelength, and a value for a range is a mean over photon energy.", "These are the figures of the magnetic order that is given, and can change much with that order. The plasma energy and colour can be far off if the moments are false. r²SCAN misplaces the f levels of Gd, so the transitions from or to them are unreliable.", "The lowest plasmon is taken as the first energy at which ε₁ rises through zero with an ε₂ under 2, or under 5 if that zero is sharp. The strongest peak of energy loss can lie far higher. Over 8 eV ε₁ often grazes zero, so the plasmon can be many eV wide, and another zero could have counted. Its energy hasn't been tested against measurement.", "The remaining notes are on the crystal's structure and ground state.", "r²SCAN can give a metal moments that are too large, or that the real one lacks, and can choose the wrong order."], "caution": "The crystal's structure or ground state is in some doubt; see the notes after the results.", "values": {"unscreened_plasma_energy_of_free_electrons_eV": 2.24, "least_unscreened_plasma_energy_over_polarisations_eV": 1.95, "polarisation_of_plasmon_and_onset": "along c", "lowest_plasmon_eV": 19.15, "interband_onset_eV": null, "reflectance_percent": {"450 nm": 43, "550 nm": 44, "633 nm": 46, "650 nm": 46}, "permittivity_at_633_nm": {"ε1": 6.9, "ε2": 16}, "interband_ε2": {"0.5 eV": 30, "0.75 eV": 24, "1 eV": 22, "1.25 eV": 25, "1.5 eV": 20, "2 eV": 16, "3 eV": 13, "5 eV": 9.9}, "colour_CIELAB": {"L*": 72, "a*": 0, "b*": 2, "C*": 2}, "sunlight_absorbed_by_an_opaque_piece_percent": 52, "daylight_through_a_10_nm_film_percent": 29, "width_of_hyperbolic_range_eV": 0.0, "absorption_of_a_small_sphere_in_water_um2_per_um3": {"400 to 700 nm": 13, "700 to 1350 nm": 5.1}, "mean_interband_ε2_from_800_to_2500_nm": 24}, "structure": {"cell": {"a": 5.973, "b": 11.568, "c": 3.422}, "sites": [["Gd", "4g", 0.1261, 0.1506, 0], ["Mn", "4g", 0.1313, 0.4139, 0], ["B", "4h", 0.0227, 0.6899, 0.5], ["B", "4h", 0.1121, 0.5462, 0.5], ["B", "4h", 0.1397, 0.9674, 0.5], ["B", "4h", 0.2181, 0.8157, 0.5]], "relaxed_in": "r²SCAN", "starting_structure": "a measured one from the Crystallography Open Database"}, "ground_state": {"method": "r²SCAN", "program": "dft", "energy_above_hull_meV_per_atom": 0, "magnetic_order": "ferrimagnetic", "kind_of_order_is_decided_in_this_method": false}, "notes_on_the_results": {"notes": ["The free electrons' plasma energy is 2.24 eV (2.0 along a, 1.9 along b and 2.7 along c). The plasmon is given for light polarised along c, where the crystal conducts best. That polarisation's ε₁ first rises through zero at 0.65 eV, but with an ε₂ of 30 that is too damped to count as a plasmon. The lowest zero that is sharp, or has little loss, is the plasmon at 19.15 eV.", "For light polarised along c, the ε₂ of the transitions between bands is already over 1 at 0.3 eV, the lowest energy that is looked at, so no onset is given. A clear window, in which it stays under 1 just above the plasmon, is looked for only where the plasmon lies under 5 eV.", "At 633 nm, depending on the polarisation, it reflects 43% along a, 47% along b and 47% along c, a contrast of 4 points.", "The absorption of a small sphere of it in water has no strong, clear peak between 0.5 and 5 eV, but rises to 42 μm² per μm³ by 5 eV. The sphere's plasmon needs ε₁ near −3.5 and a small ε₂.", "From 4.79 eV to 6.81 eV, ε₁ is negative for one polarisation and positive for another, and that is the widest of several such stretches. But to count as hyperbolic it has to be larger in size than ε₂ in both, and no such range is 0.05 eV wide. Within that stretch it comes nearest at 5.16 eV, where ε is 2.1 + 8.5i along a, 2.5 + 8.9i along b and −2.8 + 10i along c.", "The remaining notes are on the crystal's structure and ground state.", "The magnetic order is undecided, since the lowest states are too close to rank with confidence."]}, "run_times": {"this_property": ["r²SCAN single point with independent-particle optics (24 atoms, 360 k-points, 149 empty bands, spin-polarised): 2.4 h on 16 vCPUs (AMD EPYC)."]}}